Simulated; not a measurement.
{"formula": "K2Cd(CN)4", "space_group": "Fd-3m", "property": "relaxed structure and ground state", "method": {"name": "vdW-DF3-opt2", "program": "VASP 6.6.1", "in_general": "The crystal is relaxed with density functional theory in VASP, a plane-wave PAW code, using vdW-DF3-opt2, a nonlocal van der Waals functional, with spin. DFT starts from a learned potential's guess (PET-MAD or PET-OMat) where that lies near the starting structure, and from the starting structure too where the guess goes far. A few collinear magnetic orders are tried wherever a moment survives, and the relaxation keeps the starting symmetry unless such an order lowers it. All this is at 0 K, for perfectly ordered crystals, without zero-point energy, spin–orbit coupling or a Hubbard U. VASP gives the energies, forces and stresses, and our own optimiser moves the atoms and the cell, with the stress corrected for the finite cutoff."}, "structure": {"origin_choice": 2, "cell": {"a": 12.773}, "sites": [["K", "16c", 0, 0, 0], ["Cd", "8b", 0.375, 0.375, 0.375], ["C", "32e", 0.2756, 0.2756, 0.2756], ["N", "32e", 0.2228, 0.2228, 0.2228]], "relaxed_in": "vdW-DF3-opt2", "starting_structure": "a calculated one from the Materials Project", "before_relaxation": {"space_group": "Fd-3m", "origin_choice": 2, "cell": {"a": 13.063}, "sites": [["K", "16c", 0, 0, 0], ["Cd", "8b", 0.375, 0.375, 0.375], ["C", "32e", 0.2767, 0.2767, 0.2767], ["N", "32e", 0.2249, 0.2249, 0.2249]]}}, "values": {"volume_Å3_per_atom": 23.68, "density_g_per_cm3": 1.88, "formation_energy_eV_per_atom": -0.077, "band_gap_eV": 5.89, "least_direct_gap_eV": 5.97, "magnetic_order": "none"}, "notes_on_the_results": {"notes": ["Relaxed K₂Cd(CN)₄: space group Fd-3m, 22 atoms in the primitive cell, 23.68 Å³ per atom, 1.88 g/cm³", "Neighbours: K has 6 N at 2.89 Å [KN₆ octahedron, angles 75 to 105°]. Cd has 4 C at 2.20 Å [CdC₄ tetrahedron]. C has 1 N at 1.17 Å and 1 Cd at 2.20 Å (N–C–Cd 180°). N has 1 C at 1.17 Å and 3 K at 2.89 Å.", "Formation energy: −0.077 eV per atom, from bcc K (space group Im-3m), hcp Cd (space group P6_3/mmc), graphite (space group P6_3/mmc) and N₂ molecules.", "Magnetism: no moments survive from a start with parallel spins.", "Band gap (vdW-DF3-opt2): 5.89 eV, indirect, from X to Γ. The least direct gap is 5.97 eV, at X."]}, "run_times": {"this_calculation": ["The learned potential PET-MAD, first guess at the structure, which DFT may not use (22 atoms): 13 s on 4 vCPUs (AMD EPYC).", "VASP, vdW-DF3-opt2 single point, 2 runs (22 atoms): 56 s (2×2×2 k-mesh, spin-polarised, light settings) and 74 s (4×4×4 k-mesh) on 32 vCPUs.", "The learned potential PET-OMat, finite-difference Hessian to precondition DFT's relaxation (22 atoms): 10 s on 4 vCPUs (AMD EPYC).", "VASP, vdW-DF3-opt2 relaxation (22 atoms, 2×2×2 k-mesh, 4 steps): 5.2 min on 32 vCPUs (Intel Xeon).", "VASP, vdW-DF3-opt2 single point with band energies (22 atoms, 16 k-points, bands at 57 k-points): 5.2 min on 32 vCPUs (Intel Xeon).", "Together these used 6.7 vCPU-hours."]}}